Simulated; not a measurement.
{"formula": "ScMn2Pd9", "space_group": "P4/mmm", "property": "electric field gradients and quadrupole couplings", "method": {"name": "r²SCAN", "program": "our DFT code", "known_error": "In our tests on 74 crystals, none a known magnet or with a U, 83 quadrupole couplings lay typically 10% from the measured ones, but small ones can be far off, and in four salts with nearly degenerate d orbitals Fe's Mössbauer splittings were mostly 1.6 to 3 times too large."}, "notes": ["The gradients are for atoms at rest. Vzz is the tensor's principal value of largest size. A coupling is the size of eQVzz/h, for the isotope's tabulated quadrupole moment Q (Stone, IAEA, INDC(NDS)-0833, 2021). A site's number counts its element's sites in the structure's order.", "The gradients are those of the magnetic state, whose order, uneven filling of the orbitals or slight distortion can give a site a gradient or an asymmetry that the structure's symmetry forbids. Where it makes a site's atoms differ, the largest is given. An NQR line leaves out the hyperfine field of that order, which would split it.", "The remaining notes are on the crystal's structure and ground state.", "r²SCAN can give a metal moments that are too large, or that the real one lacks, and can choose the wrong order."], "caution": "Some of these results are doubtful; see the notes after them.", "values": {"sites": {"Sc": {"Vzz_1e21_V_per_m2": -0.22, "asymmetry": 0.0, "Vzz_axis": "along c", "isotope": "45Sc", "quadrupole_coupling_size_MHz": 1.16, "highest_NQR_line_MHz": 0.248}, "Mn": {"Vzz_1e21_V_per_m2": 0.03}, "Pd1": {"Vzz_1e21_V_per_m2": -9.35, "asymmetry": 0.0, "isotope": "105Pd", "quadrupole_coupling_size_MHz": 149, "highest_NQR_line_MHz": 44.8}, "Pd2": {"Vzz_1e21_V_per_m2": -2.41, "asymmetry": 0.11, "isotope": "105Pd", "quadrupole_coupling_size_MHz": 38.5, "highest_NQR_line_MHz": 11.5}, "Pd3": {"Vzz_1e21_V_per_m2": -1.86, "asymmetry": 0.0, "isotope": "105Pd", "quadrupole_coupling_size_MHz": 29.7, "highest_NQR_line_MHz": 8.92}, "Pd4": {"Vzz_1e21_V_per_m2": -5.28, "asymmetry": 0.23, "isotope": "105Pd", "quadrupole_coupling_size_MHz": 84.3, "highest_NQR_line_MHz": 25.0}}}, "structure": {"cell": {"a": 3.928, "c": 11.772}, "sites": [["Sc", "1a", 0, 0, 0], ["Mn", "2g", 0, 0, 0.3367], ["Pd", "1c", 0.5, 0.5, 0], ["Pd", "2e", 0, 0.5, 0.5], ["Pd", "2h", 0.5, 0.5, 0.3348], ["Pd", "4i", 0, 0.5, 0.1706]], "relaxed_in": "r²SCAN", "starting_structure": "a calculated one from the Alexandria database"}, "ground_state": {"method": "r²SCAN", "program": "our DFT code", "energy_above_hull_meV_per_atom": 5, "magnetic_order": "antiferromagnetic"}, "notes_on_the_results": {"notes": ["The gradient at Pd1, Pd2, Pd3 and Pd4 is what is left of large parts that cancel. In our repeats of gradients over 0.3 × 10²¹ V/m² that passed our other checks, our DFT code's and VASP's sizes differed by over a quarter at 3 of 36 sites of Pd and 12 of 55 of Pt.", "At Mn, Pd1, Pd2, Pd3 and Pd4, a coarser mesh of k-points may change the gradient by up to a quarter, or by 0.04 × 10²¹ V/m² where it is small.", "At Mn the asymmetry comes out as 0.00, and 55Mn's coupling and highest NQR line as 0.262 and 0.079 MHz. Only Vzz is given as a value, and it shows only that the gradient is near zero, since in a metal so small a one may be mostly the k-mesh's noise."]}, "run_times": {"this_property": ["Our DFT code, r²SCAN single point with electric field gradients, 2 runs (24 atoms, spin-polarised): 46 s (324 k-points) and 1.7 min (512 k-points) on 16 vCPUs."]}}